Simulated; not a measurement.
{"formula": "Ca2MgAl2Si3O12", "space_group": "P1", "property": "electric field gradients and quadrupole couplings", "method": {"name": "r²SCAN", "program": "dft", "known_error": "In our tests on 74 crystals, 83 quadrupole couplings of various elements lay typically 10% from the measured ones, and within 25% four times in five, though small ones can be far off."}, "notes": ["The gradients are for atoms at rest. Vzz is the tensor's principal value of largest size. A coupling is the size of eQVzz/h, for the isotope's tabulated quadrupole moment Q (Stone, IAEA, INDC(NDS)-0833, 2021). A site's number counts its element's sites in the structure's order.", "The remaining notes are on the crystal's structure and ground state.", "The gap in r²SCAN is typically 20 to 30% too narrow, by our tests."], "values": {"sites": {"Ca1": {"Vzz_1e21_V_per_m2": 4.28, "asymmetry": 0.6, "isotope": "43Ca", "quadrupole_coupling_size_MHz": 4.22, "highest_NQR_line_MHz": 0.871}, "Ca2": {"Vzz_1e21_V_per_m2": 4.07, "asymmetry": 0.1, "isotope": "43Ca", "quadrupole_coupling_size_MHz": 4.02, "highest_NQR_line_MHz": 0.86}, "Mg": {"Vzz_1e21_V_per_m2": -0.4, "asymmetry": 0.46, "isotope": "25Mg", "quadrupole_coupling_size_MHz": 1.92, "highest_NQR_line_MHz": 0.555}, "Al1": {"Vzz_1e21_V_per_m2": -2.56, "asymmetry": 0.62, "Vzz_axis": "towards a neighbouring O", "isotope": "27Al", "quadrupole_coupling_size_MHz": 9.09, "highest_NQR_line_MHz": 2.56}, "Al2": {"Vzz_1e21_V_per_m2": -2.85, "asymmetry": 0.58, "Vzz_axis": "at 27° to its shortest bond (to O)", "isotope": "27Al", "quadrupole_coupling_size_MHz": 10.1, "highest_NQR_line_MHz": 2.87}, "Si1": {"Vzz_1e21_V_per_m2": -2.37, "asymmetry": 0.59}, "Si2": {"Vzz_1e21_V_per_m2": -4.41, "asymmetry": 0.34}, "Si3": {"Vzz_1e21_V_per_m2": -4.61, "asymmetry": 0.42}, "O1": {"Vzz_1e21_V_per_m2": 4.66, "asymmetry": 0.17, "isotope": "17O", "quadrupole_coupling_size_MHz": 2.89, "highest_NQR_line_MHz": 0.861}, "O2": {"Vzz_1e21_V_per_m2": 5.55, "asymmetry": 0.43, "isotope": "17O", "quadrupole_coupling_size_MHz": 3.44, "highest_NQR_line_MHz": 0.998}, "O3": {"Vzz_1e21_V_per_m2": 8.42, "asymmetry": 0.19, "isotope": "17O", "quadrupole_coupling_size_MHz": 5.21, "highest_NQR_line_MHz": 1.55}, "O4": {"Vzz_1e21_V_per_m2": 5.15, "asymmetry": 0.34, "isotope": "17O", "quadrupole_coupling_size_MHz": 3.19, "highest_NQR_line_MHz": 0.936}, "O5": {"Vzz_1e21_V_per_m2": 5.58, "asymmetry": 0.46, "isotope": "17O", "quadrupole_coupling_size_MHz": 3.45, "highest_NQR_line_MHz": 0.997}, "O6": {"Vzz_1e21_V_per_m2": 4.66, "asymmetry": 0.05, "isotope": "17O", "quadrupole_coupling_size_MHz": 2.88, "highest_NQR_line_MHz": 0.865}, "O7": {"Vzz_1e21_V_per_m2": 6.91, "asymmetry": 0.08, "isotope": "17O", "quadrupole_coupling_size_MHz": 4.28, "highest_NQR_line_MHz": 1.28}, "O8": {"Vzz_1e21_V_per_m2": 3.99, "asymmetry": 0.27, "isotope": "17O", "quadrupole_coupling_size_MHz": 2.47, "highest_NQR_line_MHz": 0.731}, "O9": {"Vzz_1e21_V_per_m2": 8.25, "asymmetry": 0.2, "isotope": "17O", "quadrupole_coupling_size_MHz": 5.1, "highest_NQR_line_MHz": 1.52}, "O10": {"Vzz_1e21_V_per_m2": 5.3, "asymmetry": 0.28, "isotope": "17O", "quadrupole_coupling_size_MHz": 3.28, "highest_NQR_line_MHz": 0.969}, "O11": {"Vzz_1e21_V_per_m2": 5.72, "asymmetry": 0.28, "isotope": "17O", "quadrupole_coupling_size_MHz": 3.54, "highest_NQR_line_MHz": 1.05}, "O12": {"Vzz_1e21_V_per_m2": 4.21, "asymmetry": 0.08, "isotope": "17O", "quadrupole_coupling_size_MHz": 2.61, "highest_NQR_line_MHz": 0.781}}}, "structure": {"cell": {"a": 5.287, "b": 6.507, "c": 6.523, "alpha": 84.25, "beta": 78.28, "gamma": 77.63}, "sites": [["Ca", "1a", 0, 0, 0], ["Ca", "1a", 0.4962, 0.3882, 0.6091], ["Mg", "1a", 0.9878, 0.6062, 0.4006], ["Al", "1a", 0.4906, 0.7883, 0.2228], ["Al", "1a", 0.5245, 0.8859, 0.6958], ["Si", "1a", 0.0259, 0.0805, 0.5061], ["Si", "1a", 0.4719, 0.3141, 0.1176], ["Si", "1a", 0.966, 0.505, 0.9318], ["O", "1a", 0.0525, 0.5889, 0.6972], ["O", "1a", 0.1278, 0.8957, 0.338], ["O", "1a", 0.2364, 0.3334, 0.98], ["O", "1a", 0.2495, 0.0851, 0.6456], ["O", "1a", 0.3882, 0.4986, 0.2795], ["O", "1a", 0.4202, 0.8016, 0.954], ["O", "1a", 0.5587, 0.0734, 0.1989], ["O", "1a", 0.5956, 0.7224, 0.4879], ["O", "1a", 0.7389, 0.3598, 0.9456], ["O", "1a", 0.7718, 0.0322, 0.6831], ["O", "1a", 0.8635, 0.676, 0.1088], ["O", "1a", 0.9261, 0.3086, 0.4015]], "relaxed_in": "r²SCAN", "starting_structure": "a calculated one from the Alexandria database"}, "ground_state": {"method": "r²SCAN", "program": "dft", "energy_above_hull_meV_per_atom": 15, "magnetic_order": "none"}, "notes_on_the_results": {"notes": ["By Löwdin's projections, Al1's p orbital along the axis of Vzz holds 0.44 electrons, and the two across it 0.42 each on average; Al2's p orbital along the axis of Vzz holds 0.42 electrons, and the two across it 0.41 each on average. These counts move charge from anions to cations, so they compare only between sites with like neighbours, and to about 0.03 electron. In our tests an imbalance of under 0.2 electron followed the gradient poorly.", "The remaining notes are on the crystal's structure and ground state.", "Another structure of this formula, one from the Materials Project in space group P-1, lies 10 meV per atom below the crystal."]}, "run_times": {"this_property": ["r²SCAN single point with electric field gradients (20 atoms, 175 k-points): 17 s on 16 vCPUs (AMD EPYC).", "r²SCAN single point (20 atoms, 175 k-points): 18 s on 16 vCPUs (AMD EPYC).", "Together these used 9.3 vCPU-minutes."]}}